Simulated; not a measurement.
{"material": "amorphous Fe₅₄Co₂₃P₂₃", "nominal_atomic_percent": {"Co": 23.0, "Fe": 54.0, "P": 23.0}, "how_its_cells_were_made": "The learned potential PET-OMat-S 1.0 cooled 4 melts of about 100 atoms (starting temperature 1500 to 1700 K) at 16 to 19 K/ps, with its pressure corrected to DFT's, to 45% of their starting temperature, and then to 300 K in a few ps. VASP, in r²SCAN at one k-point, with collinear spin from a ferromagnetic start, then relaxed each glass's atoms and volume at 0 K. So fast a quench leaves more disorder than a real glass has, and the composition may really crystallise or unmix.", "cell": "Number 1 of 4. One cell's values scatter about the glass's.", "atoms_in_the_cell": {"Co": 23, "Fe": 54, "P": 23}, "structure": {"method": "A learned potential's quench, relaxed in r²SCAN by VASP.", "cubic_cell_side_angstrom": 10.487, "positions_angstrom": {"Co": [[2.01, 0.61, 8.02], [1.88, 5.32, 4.67], [6.64, 7.55, 2.04], [6.44, 6.41, 6.86], [8.97, 0.13, 5.3], [7.46, 3.98, 1.02], [9.64, 5.28, 4.04], [9.58, 1.54, 7.36], [4.35, 2.0, 7.48], [0.82, 6.76, 2.86], [1.9, 6.77, 8.39], [7.79, 4.44, 6.14], [9.01, 7.49, 2.83], [1.93, 1.97, 1.47], [3.54, 5.08, 9.58], [10.45, 8.13, 0.92], [3.79, 9.64, 9.75], [10.16, 9.77, 7.24], [4.52, 6.87, 0.99], [8.04, 0.05, 0.07], [5.63, 8.83, 7.77], [6.54, 10.22, 2.04], [4.71, 8.15, 3.33]], "Fe": [[5.76, 2.46, 2.52], [1.35, 2.82, 7.03], [10.07, 8.51, 4.79], [9.99, 5.55, 1.27], [7.72, 10.42, 7.94], [0.12, 1.03, 3.34], [0.59, 2.24, 9.4], [2.73, 4.8, 7.29], [10.18, 3.07, 0.91], [6.25, 8.77, 10.23], [9.04, 9.96, 2.6], [1.76, 2.54, 4.3], [1.85, 6.28, 0.55], [4.23, 6.38, 5.07], [4.96, 0.21, 3.78], [1.79, 9.26, 6.38], [7.04, 4.67, 8.85], [8.48, 1.78, 1.91], [5.45, 3.02, 9.76], [3.04, 2.76, 9.27], [4.31, 1.12, 0.88], [5.13, 4.37, 7.35], [10.03, 2.9, 5.3], [5.63, 5.3, 2.71], [5.49, 6.5, 9.24], [2.28, 8.02, 4.18], [1.37, 4.34, 2.6], [9.11, 8.57, 9.26], [7.9, 6.49, 0.15], [3.22, 0.88, 5.58], [8.88, 6.09, 8.12], [7.33, 1.1, 3.93], [1.2, 9.07, 9.39], [6.82, 2.42, 7.72], [2.54, 10.36, 3.44], [2.51, 8.44, 1.52], [5.65, 0.66, 9.05], [0.35, 5.14, 6.47], [8.31, 2.28, 9.61], [8.1, 8.4, 6.53], [9.34, 3.71, 7.79], [7.22, 6.53, 4.42], [5.7, 2.58, 5.32], [0.09, 0.36, 0.78], [4.11, 6.94, 7.41], [0.7, 4.69, 9.07], [7.35, 9.09, 4.07], [3.91, 4.0, 3.85], [7.6, 3.62, 3.71], [3.18, 6.13, 2.77], [3.84, 3.87, 1.39], [3.97, 9.01, 5.62], [6.12, 0.23, 6.08], [0.01, 7.55, 7.19]], "P": [[7.27, 7.61, 8.55], [9.87, 3.27, 3.11], [5.86, 4.81, 5.03], [0.66, 9.14, 2.77], [5.93, 8.15, 5.55], [8.99, 6.41, 5.83], [6.6, 1.59, 0.59], [9.73, 0.29, 9.18], [5.6, 4.99, 0.41], [3.53, 1.95, 2.97], [3.4, 3.23, 5.87], [7.94, 5.63, 2.46], [7.95, 2.15, 5.86], [9.02, 4.44, 9.93], [3.42, 7.52, 9.67], [8.24, 8.63, 1.01], [2.11, 6.94, 6.2], [0.75, 0.83, 5.78], [3.96, 10.25, 7.53], [0.08, 6.91, 9.55], [4.7, 9.22, 1.36], [1.78, 3.93, 0.38], [2.24, 0.61, 10.25]]}}, "density": {"method": "The volume that VASP's r²SCAN gave after the learned potential's quench.", "known_error": "Against 31 measured amorphous metals it was 3% high on average, and its root-mean-square error in a change was 9%.", "g_per_cm3": 7.32}}